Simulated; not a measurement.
{"formula": "Ca3La2", "space_group": "R-3m", "property": "a calculation that gave no result", "of": {"calculation": "magnetocrystalline anisotropy", "settings": {"functional": "r2SCAN", "self-consistent": false}}, "method": {"name": "magnetocrystalline anisotropy, for the crystal as relaxed in r²SCAN", "program": "dft"}, "caution": "The crystal's structure or ground state is in some doubt; see the notes after the results.", "structure": {"cell": {"a": 3.875, "c": 48.133}, "sites": [["Ca", "3a", 0, 0, 0], ["Ca", "6c", 0, 0, 0.4014], ["La", "6c", 0, 0, 0.1975]], "relaxed_in": "r²SCAN", "starting_structure": "a calculated one from the Alexandria database"}, "ground_state": {"method": "r²SCAN", "program": "dft", "energy_above_hull_meV_per_atom": 4, "magnetic_order": "antiferromagnetic"}, "notes_on_the_results": {"notes": ["The anisotropy is not settled, since the spins' response to spin–orbit coupling could not be solved.", "The remaining notes are on the crystal's structure and ground state.", "Only some starts reach its moments, and DFT often gives such a metal moments that the real one lacks, so this one's may not be real."]}, "run_times": {"this_calculation": ["r²SCAN single point with force-theorem magnetic anisotropy, stopped by an error, 2 runs (10 atoms, 100 k-points, spin-polarised): 98 s to 1.9 min each on 16 vCPUs (AMD EPYC)."]}}